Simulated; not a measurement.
{"material": "I4/mmm In(110) on C2/c CaAl₄O₇(11-1)", "family": "metals on semiconductors and insulators", "design": {"substrate": "CaAl4O7", "film": "In", "fit": 1}, "method": "One abrupt interface between two stoichiometric slabs in vacuum, at 0 K, with the film strained to the substrate. Indices are on the axes of each space group's standard setting. Each crystal was relaxed beforehand in r²SCAN+rVV10 in VASP. The learned potential PET-MAD ranked its faces and endings, and with D3 chose the arrangement, and but for magnetic metals and some other magnets set the film's thinning and inner displacements and each slab's far face, which DFT holds as they are. r²SCAN+rVV10 in our DFT code (PAW, 480 eV, dipole correction) relaxed up to 6 Å on each side of the interface, and the same atoms of each slab alone, for up to three pairs of endings. The values are those of the pair with the highest work of separation less the cost of its two cuts, which is the potential's less what the bare slabs gain in DFT. That pair's bare substrate is then looked up in a table, made once beforehand, of the slabs that this library's calculations relaxed for the same cut of that face. The lowest in the same cell and on the same k-mesh is taken, unless one on another mesh, or in a smaller cell that tiles this one, is clearly lower. Any with more paired anions is passed over. The table's slab is run as it stands, in this cell and on this k-mesh, and here it's 0.27 J/m² lower than the search's own. So the work of separation, the substrate's bare levels and the dipole are that slab's. The bare film is the search's own, and may not be its lowest. The field that carries the joined cell's band edges to the interface is still fitted with the search's own slab. Band edges are those of the unstrained bulk crystals in HSE06, plus any spin–orbit shift, lined up by the atoms' potentials in each slab's middle, and followed to the interface along any field there.", "check_against_measurements": {"summary": "The barriers were compared with published measurements on 249 pairs, whatever face was measured and with a pair's two barriers related by its measured gap, and were 0.45 eV off for electrons and 0.53 for holes (root mean square), with the largest misses on wide gaps. Their differences between two substrates under one metal beat predicting none, though for electrons only narrowly without the gaps of over 5 eV, but those between two metals on one substrate didn't: they were 0.44 eV off against 0.38, though 70% of those measured at 0.2 eV or more had the right sign. The works were compared with those of 62 pairs, mostly from liquid drops on ceramics or glass and then raised by 28% (the median by which the solid metals' calculated surface energies exceed their liquids' measured surface tensions), and were 0.76 J/m² too high on average, most of all on nitrides, SiC and diamond, and their differences were worse than predicting none (1.04 against 0.54 J/m²). The dipole is unchecked. Where two metals' barriers were calculated to differ by 0.65 eV or more, the measured difference was typically a third of that, so a ranking of metals is the calculation's, and may not hold in real contacts. The 25 electron barriers that were calculated at 0.6 eV or less, with 1.5 eV or more for holes, were 0.5 eV too low on average. About a fifth of the library was added after this comparison: most of its magnets, ordered alloys and semimetals, every crystal of over 24 atoms, and those with Pr, Nd or a noble gas. Eleven electron barriers with those metals, seven of them Cr's, were then 0.77 eV off, or 0.43 without Cr on BN, which was 2.2 eV too low. Three more were stopped unfinished.", "properties": {"electron barrier": {"bar": "missed, with an error in a change of substrate of 0.63 eV, against a bar of 0.40 and 1.31 for predicting no change", "least_change_taken_as_resolved": "0.65 eV"}, "hole barrier": {"bar": "missed, with an error in a change of substrate of 0.80 eV, against a bar of 0.40 and 1.71 for predicting no change", "least_change_taken_as_resolved": "0.8 eV"}}, "failed": {"a barrier's change between two metals on one substrate": "an error of 0.44 eV, against a bar of 0.40 and 0.38 for predicting no change", "work of separation": "an error in a change of 1.04 J/m², against a bar of 0.45 and 0.54 for predicting no change"}}, "known_limit": "Against measurements of liquid metals on crystals with a gap, this method's works of separation did worse than predicting no change. They are those of ideal, clean faces, and can be many times the measured ones, above all on diamond, SiC and nitrides.", "warnings": ["Nothing tests how far the two crystals would react in time, or whether this interface could be grown. Other faces, endings or oxygen contents can give very different values."], "caution": "Some of these results are doubtful; see the notes after them.", "substrate": {"formula": "CaAl4O7", "space_group": "C2/c", "lattice_lengths_A": [12.825, 8.862, 5.441], "face": "(11-1)", "cells_in_the_ending": 1, "outer_planes_before_relaxing": "Al₂O₂, O₂ at 0.5 Å, Al₂O₂ at 1.3 Å, Al₂O₂ at 1.7 Å", "on_the_relaxed_bare_face": "each element's outermost atom lies at a depth of 0.0 Å for O, 0.7 Å for Al and 3.5 Å for Ca", "hse06_gap_eV": 5.88, "r2scan_rvv10_gap_without_spin_orbit_coupling_eV": 4.73, "spin_orbit_coupling_included": false, "bare_ionisation_energy_eV": 8.51, "bare_electron_affinity_eV": 2.63}, "film": {"formula": "In", "space_group": "I4/mmm", "lattice_lengths_A": null, "face": "(110)", "cells_in_the_ending": 1, "outer_planes_before_relaxing": "In, In at 2.3 Å", "note": "The lattice lengths are the unstrained crystal's, and the bare levels the strained film's.", "bare_work_function_eV": 4.09}, "fit": null, "values": {"electron_barrier_eV": 2.03, "hole_barrier_eV": 3.85, "work_of_separation_J_per_m2": 0.75, "shortest_distance_across_A": 2.23, "interface_dipole_eV": -0.57}, "standard_errors": {}, "definitions": {"electron_barrier_eV": "The substrate's conduction edge less the Fermi level.", "hole_barrier_eV": "The Fermi level less the substrate's valence edge.", "work_of_separation_J_per_m2": "The energy to part the interface into two relaxed slabs, with the film still strained.", "shortest_distance_across_A": "The shortest distance between an atom of the substrate and one of the film.", "interface_dipole_eV": "How far joining raises the film's levels against the substrate's, from where a common vacuum level puts them."}, "search": ["the learned potential PET-MAD, with D3's dispersion, relaxed 30 placings of 3 pairs of endings, and has a work of separation of 1.09 J/m² for this one, against its own bare slabs", "CaAl₄O₇ ends, before relaxing and in one cell of its face, in Al₂O₂, O₂ at 0.5 Å, Al₂O₂ at 1.3 Å, Al₂O₂ at 1.7 Å"], "other_endings": ["with CaAl₄O₇ ending in Ca, O at 0.7 Å, Al₂O₂ at 1.2 Å, O₂ at 1.5 Å, the search's own cells rank 0.29 J/m² behind in the same DFT, and that pair was taken no further", "with CaAl₄O₇ ending in CaO, CaO at 0.8 Å, Al₂O₂ at 1.4 Å, O₂ at 1.7 Å, the search's own cells rank 0.30 J/m² behind in the same DFT, and that pair was taken no further"], "bonding": "shortest distance across 2.23 Å (In–O, the film's atom first); contacts within 1.17 times their covalent radii and 0.7 Å of both atoms' shortest: In–O 6.2 per nm² at 2.23–2.41 Å, In–Al 4.7 per nm² at 2.71–2.96 Å", "structure": {"cell_A": [[7.794, 0.0, 0.0], [-2.946, 16.514, 0.0], [0.0, 0.0, 43.2]], "symbols": "O Ca Ca O O Al O Al O O Al O Al O O Al O Al O O Al O Al O O Ca Ca O O Al O Al O O Al O Al O O Al O Al O O Al O Al O O Ca Ca O O Al O Al O O Al O Al O O Al O Al O O Al O Al O O Ca Ca O O Al O Al O O Al O Al O O Al O Al O O Al O Al O O Ca Ca O O Al O Al O O Al O Al O O Al O Al O O Al O Al O O Ca Ca O O Al O Al O O Al O Al O O Al O Al O O Al O Al O O Ca Ca O O Al O Al O O Al O Al O O Al O Al O O Al O Al O O Ca Ca O O Al O Al O O Al O Al O O Al O Al O O Al O Al O In In In In In In In In In In In In In In In In In In In In In In In In In In In In In In In In In In In In In In In In In In In In In In In In In In In In In In In", "substrate_atoms": 192, "positions_from_the_learned_potential_A": [[-0.78, 6.58, 7.38], [6.79, 4.4, 7.9], [0.95, 7.73, 7.99], [1.42, 4.25, 8.03], [5.96, 0.11, 8.15], [2.76, 3.06, 8.51], [4.48, 2.69, 8.27], [5.71, 7.16, 8.45], [1.88, 1.56, 8.62], [5.06, 5.54, 8.8], [5.45, 1.45, 9.13], [2.81, 4.0, 10.08], [1.43, 5.0, 9.64], [1.77, 6.69, 9.79], [-1.09, 7.83, 9.79], [0.73, 1.27, 9.92], [7.01, 2.26, 9.78], [4.33, 4.88, 10.19], [4.64, 0.85, 10.57], [-0.06, 4.8, 10.51], [2.77, 7.49, 11.0], [5.15, 3.73, 11.18], [6.85, 3.45, 11.15], [4.04, 6.27, 11.29], [1.45, 1.61, 11.49], [-0.33, 6.91, 11.76], [3.67, 2.21, 12.2], [1.84, 7.6, 12.49], [-0.52, 2.96, 12.81], [4.38, 5.56, 12.87], [6.12, 5.41, 13.03], [0.7, 1.67, 13.07], [3.33, 4.25, 13.29], [0.12, 0.06, 13.34], [6.93, 4.23, 14.04], [4.05, 6.86, 14.08], [2.54, 7.81, 14.09], [4.5, 1.22, 14.31], [1.72, 2.28, 14.35], [2.21, 3.95, 14.58], [0.7, 4.9, 14.59], [5.61, 7.52, 14.62], [6.1, 3.44, 15.32], [1.42, 7.51, 15.37], [5.52, 1.83, 15.59], [6.43, 6.34, 15.63], [0.37, 6.2, 15.8], [6.74, 0.54, 15.85], [2.89, 4.17, 16.17], [2.46, 1.31, 16.37], [5.04, 4.79, 16.9], [4.62, 1.93, 17.1], [0.76, 5.56, 17.41], [5.66, 8.16, 17.47], [-0.39, 8.02, 17.63], [1.98, 4.27, 17.67], [4.62, 6.85, 17.89], [1.4, 2.66, 17.94], [0.42, 6.84, 18.64], [6.81, 1.2, 18.68], [5.29, 2.15, 18.69], [5.79, 3.83, 18.91], [3.0, 4.88, 18.96], [3.5, 6.55, 19.18], [1.98, 7.5, 19.19], [0.57, 1.87, 19.23], [-0.41, 6.05, 19.93], [4.19, 1.86, 20.0], [6.81, 4.43, 20.18], [1.4, 0.7, 20.24], [3.14, 0.55, 20.38], [0.24, 3.15, 20.46], [4.14, 6.76, 20.79], [3.72, 3.92, 20.99], [6.3, 7.45, 21.41], [5.88, 4.53, 21.67], [2.05, 8.17, 22.03], [0.61, 2.52, 22.08], [2.35, 2.37, 22.25], [3.24, 6.86, 22.29], [7.37, 1.19, 22.48], [2.68, 5.28, 22.67], [3.17, 1.19, 23.21], [0.29, 3.81, 23.28], [6.61, 4.83, 23.22], [-0.7, 6.51, 23.35], [4.3, 7.5, 23.56], [6.23, 0.88, 23.73], [4.74, 1.86, 23.71], [1.82, 4.49, 23.96], [2.35, 0.42, 24.54], [5.47, 4.56, 24.53], [0.2, 7.02, 24.75], [2.8, 3.35, 24.89], [4.54, 3.16, 24.95], [1.2, 5.63, 25.17], [-2.26, 14.84, 7.38], [5.32, 12.66, 7.9], [-0.52, 15.98, 7.99], [-0.05, 12.5, 8.03], [4.48, 8.37, 8.15], [1.28, 11.32, 8.51], [3.01, 10.95, 8.27], [4.23, 15.41, 8.45], [0.41, 9.82, 8.62], [3.59, 13.8, 8.8], [3.98, 9.71, 9.13], [1.34, 12.25, 10.08], [-0.05, 13.25, 9.64], [0.3, 14.95, 9.79], [-2.57, 16.09, 9.79], [-0.74, 9.53, 9.92], [5.54, 10.51, 9.78], [2.86, 13.13, 10.19], [3.17, 9.11, 10.57], [-1.53, 13.06, 10.51], [1.3, 15.74, 11.0], [3.68, 11.98, 11.18], [5.37, 11.71, 11.15], [2.57, 14.52, 11.29], [-0.02, 9.87, 11.49], [-1.81, 15.17, 11.76], [2.2, 10.47, 12.2], [0.36, 15.86, 12.49], [-1.99, 11.21, 12.81], [2.9, 13.81, 12.87], [4.64, 13.67, 13.03], [-0.77, 9.93, 13.07], [1.86, 12.51, 13.29], [-1.35, 8.32, 13.34], [5.46, 12.49, 14.04], [2.58, 15.11, 14.08], [1.06, 16.06, 14.09], [3.03, 9.48, 14.31], [0.25, 10.53, 14.35], [0.74, 12.21, 14.58], [-0.78, 13.16, 14.59], [4.14, 15.78, 14.62], [4.63, 11.7, 15.32], [-0.06, 15.76, 15.37], [4.05, 10.09, 15.59], [4.96, 14.6, 15.63], [-1.1, 14.46, 15.8], [5.27, 8.8, 15.85], [1.42, 12.43, 16.17], [0.99, 9.57, 16.37], [3.57, 13.05, 16.9], [3.14, 10.19, 17.1], [-0.71, 13.82, 17.41], [4.19, 16.42, 17.47], [-1.87, 16.27, 17.63], [0.51, 12.53, 17.67], [3.15, 15.11, 17.89], [-0.07, 10.92, 17.94], [-1.05, 15.09, 18.64], [5.34, 9.46, 18.68], [3.82, 10.41, 18.69], [4.31, 12.08, 18.91], [1.53, 13.14, 18.96], [2.02, 14.81, 19.18], [0.51, 15.76, 19.19], [-0.9, 10.13, 19.23], [-1.87, 14.29, 19.93], [2.72, 10.11, 20.0], [5.34, 12.68, 20.19], [-0.06, 8.98, 20.26], [1.68, 8.8, 20.39], [-1.23, 11.4, 20.48], [2.69, 15.03, 20.78], [2.27, 12.18, 20.97], [4.84, 15.68, 21.4], [4.42, 12.78, 21.69], [0.55, 16.41, 22.01], [-0.85, 10.8, 22.11], [0.88, 10.64, 22.39], [1.76, 15.11, 22.26], [5.9, 9.48, 22.52], [1.19, 13.51, 22.54], [1.71, 9.4, 23.29], [-1.17, 12.1, 23.3], [5.13, 13.08, 23.26], [-2.2, 14.77, 23.39], [2.79, 15.72, 23.55], [4.79, 9.17, 23.81], [3.27, 10.13, 23.84], [0.38, 12.79, 23.89], [1.05, 8.53, 24.64], [4.04, 12.79, 24.59], [-1.25, 15.33, 24.73], [1.34, 11.85, 25.03], [3.03, 11.46, 25.05], [-0.09, 14.07, 25.04], [2.43, 8.47, 35.82], [1.68, 10.71, 33.59], [2.43, 8.47, 31.36], [0.46, 10.29, 28.4], [2.57, 8.6, 26.55], [4.03, 11.47, 35.82], [3.27, 13.72, 33.59], [4.02, 11.47, 31.36], [3.06, 13.94, 29.04], [3.52, 11.2, 27.89], [5.54, 6.97, 35.82], [4.78, 9.21, 33.59], [5.54, 6.97, 31.36], [4.96, 8.94, 29.21], [4.75, 6.49, 25.54], [-0.67, 9.97, 35.82], [-1.42, 12.22, 33.59], [-0.67, 9.97, 31.36], [-1.51, 12.61, 28.96], [-1.72, 9.89, 26.24], [0.92, 12.97, 35.82], [0.17, 15.22, 33.59], [0.92, 12.97, 31.36], [0.55, 16.19, 28.78], [0.81, 13.28, 26.91], [2.51, 15.97, 35.82], [4.7, 1.71, 33.59], [2.51, 15.97, 31.36], [4.7, 2.37, 27.76], [3.33, 14.74, 25.59], [-2.18, 14.47, 35.82], [0.01, 0.21, 33.59], [-2.18, 14.47, 31.36], [6.91, 0.68, 28.98], [-2.13, 15.29, 27.5], [2.36, 0.96, 35.82], [1.6, 3.21, 33.59], [2.36, 0.96, 31.36], [1.74, 3.09, 29.34], [2.15, 1.66, 26.42], [3.95, 3.96, 35.82], [3.19, 6.21, 33.59], [3.95, 3.96, 31.36], [1.63, 7.08, 28.94], [3.58, 5.2, 27.91], [7.05, 2.46, 35.82], [6.29, 4.71, 33.59], [7.05, 2.46, 31.36], [6.22, 4.73, 29.34], [7.09, 1.73, 26.17], [0.84, 5.46, 35.82], [0.09, 7.71, 33.59], [0.84, 5.47, 31.36], [-0.95, 7.23, 27.55], [0.41, 4.48, 26.97]], "relaxed_positions_A": [[-0.78, 6.58, 7.38], [6.79, 4.4, 7.9], [0.95, 7.73, 7.99], [1.42, 4.25, 8.03], [5.96, 0.11, 8.15], [2.76, 3.06, 8.51], [4.48, 2.69, 8.27], [5.71, 7.16, 8.45], [1.88, 1.56, 8.62], [5.06, 5.54, 8.8], [5.45, 1.45, 9.13], [2.81, 4.0, 10.08], [1.43, 5.0, 9.64], [1.77, 6.69, 9.79], [-1.09, 7.83, 9.79], [0.73, 1.27, 9.92], [7.01, 2.26, 9.78], [4.33, 4.88, 10.19], [4.64, 0.85, 10.57], [-0.06, 4.8, 10.51], [2.77, 7.49, 11.0], [5.15, 3.73, 11.18], [6.85, 3.45, 11.15], [4.04, 6.27, 11.29], [1.45, 1.61, 11.49], [-0.33, 6.91, 11.76], [3.67, 2.21, 12.2], [1.84, 7.6, 12.49], [-0.52, 2.96, 12.81], [4.38, 5.56, 12.87], [6.12, 5.41, 13.03], [0.7, 1.67, 13.07], [3.33, 4.25, 13.29], [0.12, 0.06, 13.34], [6.93, 4.23, 14.04], [4.05, 6.86, 14.08], [2.54, 7.81, 14.09], [4.5, 1.22, 14.31], [1.72, 2.28, 14.35], [2.21, 3.95, 14.58], [0.7, 4.9, 14.59], [5.61, 7.52, 14.62], [6.1, 3.44, 15.32], [1.42, 7.51, 15.37], [5.52, 1.83, 15.59], [6.43, 6.34, 15.63], [0.37, 6.2, 15.8], [6.74, 0.54, 15.85], [2.89, 4.17, 16.17], [2.46, 1.31, 16.37], [5.04, 4.79, 16.9], [4.62, 1.93, 17.1], [0.76, 5.56, 17.41], [5.66, 8.16, 17.47], [-0.39, 8.02, 17.63], [1.98, 4.27, 17.67], [4.62, 6.85, 17.89], [1.4, 2.66, 17.94], [0.42, 6.84, 18.64], [6.81, 1.2, 18.68], [5.29, 2.15, 18.69], [5.79, 3.83, 18.91], [3.0, 4.88, 18.96], [3.5, 6.55, 19.18], [1.98, 7.5, 19.19], [0.57, 1.87, 19.23], [-0.42, 6.06, 19.92], [4.17, 1.86, 19.98], [6.8, 4.44, 20.18], [1.39, 0.67, 20.21], [3.13, 0.56, 20.4], [0.24, 3.16, 20.45], [4.15, 6.75, 20.79], [3.72, 3.92, 21.01], [6.29, 7.45, 21.46], [5.88, 4.53, 21.68], [2.05, 8.17, 22.03], [0.61, 2.53, 22.07], [2.35, 2.35, 22.19], [3.24, 6.87, 22.29], [7.37, 1.2, 22.46], [2.68, 5.29, 22.69], [3.16, 1.21, 23.21], [0.29, 3.82, 23.27], [6.6, 4.81, 23.23], [-0.71, 6.49, 23.39], [4.32, 7.51, 23.52], [6.25, 0.89, 23.74], [4.75, 1.86, 23.7], [1.81, 4.49, 23.97], [2.34, 0.44, 24.53], [5.42, 4.54, 24.5], [0.18, 6.99, 24.81], [2.78, 3.3, 24.82], [4.52, 3.13, 24.98], [1.19, 5.6, 25.2], [-2.26, 14.84, 7.38], [5.32, 12.66, 7.9], [-0.52, 15.98, 7.99], [-0.05, 12.5, 8.03], [4.48, 8.37, 8.15], [1.28, 11.32, 8.51], [3.01, 10.95, 8.27], [4.23, 15.41, 8.45], [0.41, 9.82, 8.62], [3.59, 13.8, 8.8], [3.98, 9.71, 9.13], [1.34, 12.25, 10.08], [-0.05, 13.25, 9.64], [0.3, 14.95, 9.79], [-2.57, 16.09, 9.79], [-0.74, 9.53, 9.92], [5.54, 10.51, 9.78], [2.86, 13.13, 10.19], [3.17, 9.11, 10.57], [-1.53, 13.06, 10.51], [1.3, 15.74, 11.0], [3.68, 11.98, 11.18], [5.37, 11.71, 11.15], [2.57, 14.52, 11.29], [-0.02, 9.87, 11.49], [-1.81, 15.17, 11.76], [2.2, 10.47, 12.2], [0.36, 15.86, 12.49], [-1.99, 11.21, 12.81], [2.9, 13.81, 12.87], [4.64, 13.67, 13.03], [-0.77, 9.93, 13.07], [1.86, 12.51, 13.29], [-1.35, 8.32, 13.34], [5.46, 12.49, 14.04], [2.58, 15.11, 14.08], [1.06, 16.06, 14.09], [3.03, 9.48, 14.31], [0.25, 10.53, 14.35], [0.74, 12.21, 14.58], [-0.78, 13.16, 14.59], [4.14, 15.78, 14.62], [4.63, 11.7, 15.32], [-0.06, 15.76, 15.37], [4.05, 10.09, 15.59], [4.96, 14.6, 15.63], [-1.1, 14.46, 15.8], [5.27, 8.8, 15.85], [1.42, 12.43, 16.17], [0.99, 9.57, 16.37], [3.57, 13.05, 16.9], [3.14, 10.19, 17.1], [-0.71, 13.82, 17.41], [4.19, 16.42, 17.47], [-1.87, 16.27, 17.63], [0.51, 12.53, 17.67], [3.15, 15.11, 17.89], [-0.07, 10.92, 17.94], [-1.05, 15.09, 18.64], [5.34, 9.46, 18.68], [3.82, 10.41, 18.69], [4.31, 12.08, 18.91], [1.53, 13.14, 18.96], [2.02, 14.81, 19.18], [0.51, 15.76, 19.19], [-0.9, 10.13, 19.23], [-1.88, 14.29, 19.92], [2.7, 10.11, 19.98], [5.34, 12.68, 20.2], [-0.07, 8.96, 20.24], [1.66, 8.8, 20.41], [-1.22, 11.4, 20.48], [2.69, 15.03, 20.77], [2.27, 12.17, 21.0], [4.83, 15.68, 21.42], [4.43, 12.76, 21.7], [0.56, 16.42, 22.02], [-0.83, 10.79, 22.12], [0.89, 10.6, 22.36], [1.77, 15.12, 22.26], [5.91, 9.48, 22.54], [1.21, 13.51, 22.54], [1.71, 9.39, 23.31], [-1.13, 12.11, 23.29], [5.16, 13.06, 23.25], [-2.18, 14.76, 23.38], [2.83, 15.72, 23.52], [4.81, 9.19, 23.85], [3.26, 10.12, 23.85], [0.4, 12.81, 23.91], [1.06, 8.48, 24.64], [4.08, 12.77, 24.58], [-1.25, 15.34, 24.74], [1.39, 11.88, 25.02], [3.07, 11.44, 25.08], [-0.07, 14.11, 25.03], [2.5, 8.29, 35.88], [1.75, 10.54, 33.66], [2.5, 8.29, 31.43], [0.29, 10.32, 28.42], [2.54, 8.52, 26.58], [4.09, 11.29, 35.88], [3.34, 13.54, 33.66], [4.09, 11.29, 31.43], [3.67, 13.76, 29.25], [3.32, 11.14, 27.97], [5.61, 6.79, 35.88], [4.85, 9.04, 33.66], [5.6, 6.79, 31.43], [4.91, 8.86, 29.29], [4.66, 6.45, 25.47], [-0.6, 9.79, 35.88], [-1.35, 12.04, 33.66], [-0.6, 9.79, 31.43], [-0.77, 13.17, 28.93], [-1.95, 9.95, 26.37], [0.99, 12.79, 35.88], [0.24, 15.04, 33.66], [0.99, 12.79, 31.43], [0.62, 16.3, 28.83], [1.19, 13.63, 26.81], [2.58, 15.8, 35.88], [4.77, 1.53, 33.66], [2.58, 15.8, 31.43], [4.67, 2.53, 27.76], [3.52, 14.78, 25.52], [-2.11, 14.29, 35.88], [0.08, 0.03, 33.66], [-2.11, 14.3, 31.43], [6.68, 0.64, 28.99], [-2.14, 15.49, 27.5], [2.43, 0.78, 35.88], [1.67, 3.03, 33.66], [2.42, 0.78, 31.43], [1.9, 3.03, 29.42], [2.15, 1.64, 26.45], [4.02, 3.79, 35.88], [3.26, 6.03, 33.66], [4.01, 3.79, 31.43], [1.34, 7.2, 29.02], [3.53, 5.47, 28.03], [7.12, 2.28, 35.88], [6.36, 4.53, 33.66], [7.12, 2.29, 31.43], [6.22, 4.63, 29.4], [7.08, 1.74, 26.18], [0.91, 5.29, 35.88], [0.16, 7.53, 33.66], [0.91, 5.29, 31.43], [-1.11, 7.18, 27.47], [0.44, 4.46, 27.07]], "largest_force_eV_per_A": 0.041}, "notes_on_the_results": {"warnings": ["The joined cell has rearranged, moving an atom of In in In by 2.2 Å, and another search could end elsewhere.", "The crystals have begun to react or mix, and the values include that. These atoms have lost at least half of their shortest bonds to their own crystal, and are bonded to the other: 1 In of In (from In to O).", "Alone, the slab of CaAl₄O₇ has rearranged, moving an atom of Al by 1.5 Å. Its bare levels are that slab's, and the work is measured against it.", "The calculated cell of In differs in shape from its measured one by over 5%, so the fit and the strains may not be the real crystal's.", "In the joined cell, through much of the slab of In, some distances between neighbours have changed by about 0.4 Å beyond any strain, so it may no longer have the structure that is named.", "The method joins the film to the table's slab again only where under 0.5 J/m² of work is left, so this joined cell is the search's own, and may not be the lowest. A lower one would have a higher work, and could have another line-up and dipole.", "The comparison with measurements had each search's own bare slabs and joined cell, so it doesn't test a work that is found this way."], "why_null": "Values of lattice_lengths_A and fit that aren't known to be sound are left out."}, "run_times": ["structure search with the learned potential PET-MAD and D3 (247 atoms): 782 s on 16 vCPUs (Intel Xeon).", "r²SCAN+rVV10 potentials and edges of a bulk crystal in our DFT code (24 atoms): 5 s on 16 vCPUs (AMD EPYC).", "HSE06 band edges of a bulk crystal in our DFT code (24 atoms): 12 s on 16 vCPUs (AMD EPYC).", "r²SCAN+rVV10 relaxation of a slab in our DFT code, 7 runs (55 to 247 atoms): 91 to 1,621 s each on 16 vCPUs (Intel Xeon).", "r²SCAN+rVV10 single point of a slab in our DFT code, 7 runs (55 to 247 atoms): 112 to 666 s each on 16 vCPUs (Intel Xeon).", "r²SCAN+rVV10 single point of the table's slab in our DFT code (192 atoms): 89 s on 16 vCPUs (AMD EPYC).", "HSE06 band edges of CaAl₄O₇, at listed points and over the zone, in our DFT code (24 atoms): 15 s on 16 vCPUs (AMD EPYC)."]}